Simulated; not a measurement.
{"formula": "Ba2Ga2SiO7", "space_group": "P2_1", "property": "Seebeck coefficient against doping and temperature", "of": {"carriers": "electrons"}, "method": {"name": "Boltzmann equation at a constant relaxation time, on HSE06's bands with spin–orbit coupling, as our own script fitted them to its levels and r²SCAN's", "program": "The DFT code and BoltzTraP2 26.3.1", "known_error": "In our only tests with gaps over 1 eV in r²SCAN, on three oxides and TiCoSb, whose gaps reach 2.2 eV, it fell short of all 14 measured coefficients, typically by a third. Our checks add no k-points between the lines that a note describes, so a value can occasionally be off by several times what they show, above all where many bands cross near an edge, as in a supercell."}, "notes": ["Each mass is that of one parabolic band with as many electrons and the same conductivity or Seebeck coefficient.", "The values without an axis are for grains of all orientations side by side. In so low a symmetry the axes are the conductivity's principal ones, which are found anew at each doping and temperature.", "While one sign of carrier conducts, the coefficient depends on how the relaxation time changes with energy, and not on its length. The second set of values has scattering in proportion to the density of states, which in doped crystals missed measurements by more, nearly always falling short, and sometimes had the wrong sign.", "The highest power factor is sought among the dopings of 10¹⁷ to 10²¹ per cm³ that give the coefficient the carriers' own sign, and leave the Fermi level within 0.5 eV of the gap.", "Doping only moves the Fermi level in the static crystal's bands, which is crude at 10²¹ per cm³. Phonon drag and polarons are left out, and whether the crystal can be so doped or so heated isn't calculated.", "The remaining notes are on the crystal's structure and ground state.", "The gap in r²SCAN is typically 20 to 30% too narrow, by our tests."], "caution": "Some of these results are doubtful; see the notes after them.", "structure": {"cell": {"a": 5.602, "b": 8.142, "c": 8.146, "beta": 89.99}, "sites": [["Ba", "2a", 0.0022, 0, 0.0919], ["Ba", "2a", 0.0144, 0.6757, 0.4176], ["Ga", "2a", 0.4751, 0.4773, 0.6082], ["Ga", "2a", 0.4994, 0.3354, 0.2456], ["Si", "2a", 0.4616, 0.1953, 0.8902], ["O", "2a", 0.2064, 0.9796, 0.3869], ["O", "2a", 0.2531, 0.6953, 0.1038], ["O", "2a", 0.3129, 0.6654, 0.6808], ["O", "2a", 0.318, 0.4144, 0.4157], ["O", "2a", 0.3307, 0.2518, 0.0647], ["O", "2a", 0.3386, 0.0158, 0.8441], ["O", "2a", 0.3494, 0.3217, 0.7543]], "relaxed_in": "r²SCAN", "starting_structure": "a guess, made by putting other elements into another crystal's structure, and relaxing or resizing it with learned potentials"}, "values": {"net_doping_per_cm3": [1e+18, 1e+19, 1e+20, 1e+21], "seebeck_coefficient_microvolt_per_K": {"300 K": [-379, -190, -57, null], "600 K": [-469, -274, -107, null], "900 K": [-523, -326, -147, null]}, "seebeck_coefficient_with_scattering_by_density_of_states_microvolt_per_K": {"300 K": [-334, -150, -35, null], "600 K": [-421, -228, -72, null], "900 K": [-472, -277, -104, null]}, "seebeck_coefficient_by_axis_microvolt_per_K": {"best conducting": {"300 K": [-379, -190, -57, null], "600 K": [-469, -275, -107, null], "900 K": [-523, -327, -148, null]}, "second": {"300 K": [-379, -191, -58, null], "600 K": [-469, -275, -108, null], "900 K": [-523, -327, -147, null]}, "third": {"300 K": [-378, -190, -57, null], "600 K": [-468, -274, -106, null], "900 K": [-522, -326, -146, null]}}, "conductivity_over_relaxation_time_1e18_per_ohm_m_s": {"300 K": [0.068, 0.67, 6.3, null], "600 K": [0.066, 0.65, 6.2, null], "900 K": [0.064, 0.63, 6.1, null]}, "conductivity_over_relaxation_time_by_axis_1e18_per_ohm_m_s": {"best conducting": {"300 K": [0.072, 0.71, 6.7, null], "600 K": [0.069, 0.69, 6.6, null], "900 K": [0.067, 0.67, 6.5, null]}, "second": {"300 K": [0.071, 0.71, 6.7, null], "600 K": [0.069, 0.69, 6.6, null], "900 K": [0.067, 0.67, 6.5, null]}, "third": {"300 K": [0.06, 0.59, 5.6, null], "600 K": [0.058, 0.58, 5.5, null], "900 K": [0.056, 0.56, 5.3, null]}}, "fermi_level_above_the_conduction_band_bottom_eV": {"300 K": [-0.05, 0.02, 0.18, null], "600 K": [-0.15, -0.02, 0.17, null], "900 K": [-0.28, -0.09, 0.15, null]}, "conductivity_mass_in_electron_masses": {"300 K": [0.42, 0.42, 0.44, null], "600 K": [0.43, 0.43, 0.45, null], "900 K": [0.44, 0.45, 0.46, null]}, "seebeck_mass_in_electron_masses": {"300 K": [0.41, 0.41, 0.42, null], "600 K": [0.41, 0.41, 0.42, null], "900 K": [0.42, 0.42, 0.42, null]}, "highest_power_factor_over_relaxation_time_1e10_W_per_m_K2_s": {"300 K": 2.7, "600 K": 7.3, "900 K": 13}, "doping_at_that_power_factor_per_cm3": {"300 K": 2e+19, "600 K": 6e+19, "900 K": 1e+20}, "seebeck_coefficient_at_that_power_factor_microvolt_per_K": {"300 K": -129, "600 K": -135, "900 K": -134}, "gap_of_these_bands_eV": 5.08}, "ground_state": {"method": "r²SCAN", "program": "dft", "energy_above_hull_meV_per_atom": 0, "magnetic_order": "none"}, "notes_on_the_results": {"notes": ["The bands are r²SCAN's, corrected by a fit to HSE06's own levels at 36 k-points. Near the edges the fit misses a point that is left out of it by about 1 meV, on average.", "The bands have a gap of 5.08 eV, against a gap of 3.98 eV in r²SCAN with spin–orbit coupling.", "Within 0.3 eV of their bottom, the conduction bands have minima at Γ (one valley).", "The sums count the calculated bands' states within 1.2 eV of the band edges, with BoltzTraP2's limit on the Fermi function's argument (fd._FD_XMAX) set to 60. For the second set, our script finds the mean squared velocity at each energy in bins of 0.005 meV, on up to eight randomly shifted k-meshes.", "BoltzTraP2 interpolated the bands from 1,106 k-points that symmetry leaves distinct, and misses further points near the edges by about 1 meV. The crystal's lattice planes lie up to 8.1 Å apart, so each k-point near a band edge was put on a line of 16 across the zone, at right angles to those planes. As a check, the sums were repeated with lines of half as many, and with a Fourier series that is smoother from one line to the next, each time with other random shifts. That changes the given tables of Seebeck coefficients and conductivities by 1% or less, with a coefficient's size taken as at least 86 μV/K and at most 500.", "A null Seebeck coefficient at one doping is where the Fermi level would lie over 0.5 eV beyond the gap, which wasn't calculated."]}, "run_times": {"this_property": ["r²SCAN+SOC single point with band energies, 6 runs (24 atoms, 24 k-points): from 30 s (bands at 6 k-points) to 98 s (bands at 75 k-points) on 16 vCPUs (Intel Xeon), summing to 6.2 min.", "Gaussian-process model of a hybrid's correction to the bands, 3 runs: 2 s each on 4 vCPUs (Intel Xeon), summing to 6 s.", "HSE06+SOC single point with band energies, 3 runs (24 atoms, 12 k-points, light settings): from 3.8 min to 4.8 min (both of those: bands at 9 k-points) on 32 vCPUs (Intel Xeon), summing to 13 min.", "r²SCAN+SOC single point with band energies, 11 runs (24 atoms, 24 k-points, bands at 83 k-points): 2.2 to 6.3 min each on 16 vCPUs (Intel Xeon), summing to 36 min.", "BoltzTraP2, band interpolation and Boltzmann transport, 3 runs (24 atoms, 34 bands): from 27 s (1,106 irreducible k-points) to 37 s (559 irreducible k-points) on 4 vCPUs (AMD EPYC), summing to 96 s.", "BoltzTraP2, band interpolation and search for valleys (24 atoms, 34 bands, 199 irreducible k-points): 4 s on 4 vCPUs (AMD EPYC).", "Together these used 18 vCPU-hours."]}}